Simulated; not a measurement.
{"formula": "BaSrMnS3", "space_group": "Pnma", "property": "band gap", "method": {"name": "HSE06, without phonons or spin–orbit coupling", "program": "dft", "known_error": "In our tests on eight chalcogenides of divalent manganese, HSE06 missed the measured gap by 0.3 eV on average, and was about 1 eV too narrow in the one oxide."}, "notes": ["Whether the gap is direct is judged in the zone of the magnetic cell, which is twice as large as the crystal's primitive cell and folds its bands.", "Excitations within a partly filled d shell can absorb light far below this gap.", "The remaining notes are on the crystal's structure and ground state.", "r²SCAN+rVV10 can choose the wrong magnetic order, or give one to a crystal that really has none."], "structure": {"cell": {"a": 8.711, "b": 4.268, "c": 16.309}, "sites": [["Ba", "4c", 0.0788, 0.25, 0.208], ["Sr", "4c", 0.2482, 0.25, 0.9559], ["Mn", "4c", 0.1234, 0.25, 0.6298], ["S", "4c", 0.1847, 0.25, 0.7741], ["S", "4c", 0.3671, 0.25, 0.5629], ["S", "4c", 0.4999, 0.25, 0.0978]], "relaxed_in": "r²SCAN+rVV10", "starting_structure": "a calculated one from the Open Quantum Materials Database"}, "values": {"band_gap_eV": 2.94, "gap_type": "direct", "least_direct_gap_eV": 2.94}, "ground_state": {"method": "r²SCAN+rVV10", "program": "dft", "energy_above_hull_meV_per_atom": 29, "band_gap_eV": 2.13, "magnetic_order": "antiferromagnetic"}, "run_times": {"this_property": ["HSE06 single point with band energies (48 atoms, 4 k-points, bands at 7 k-points, spin-polarised): 2.0 min on 32 vCPUs (AMD EPYC)."]}}